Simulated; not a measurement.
{"formula": "TlYSi2O6", "space_group": "C2/c", "property": "band gap", "method": {"name": "HSE06, without phonons or spin–orbit coupling, but for the values that name the coupling", "program": "dft", "known_error": "In our tests on 56 compounds of Tl, Pb or Bi, HSE06 without spin–orbit coupling missed the measured gap by 0.5 eV on average, and was usually too wide."}, "notes": ["HSE06's band edges were sought on its k-mesh, at points where the ground state's bands lie at or near their edges, and where its own levels pointed to a narrower gap. So a place that symmetry doesn't fix is usually taken from those bands, and is only rough.", "The change that spin–orbit coupling makes to the gap is from HSE06 made self-consistent with it.", "In our tests on 16 gaps under 4 eV, HSE06 with the coupling was 0.2 eV narrower than measured on average, and it can be 1 eV narrower in an ionic crystal.", "Coordinates of k are in the reciprocal axes of the conventional cell."], "values": {"band_gap_eV": 5.41, "gap_type": "indirect", "valence_top_at": "near k = (0.47, 0, −0.5)", "conduction_bottom_at": "zone-boundary point k = (1, 0, 0)", "least_direct_gap_eV": 5.5, "least_direct_gap_at": "near k = (0.36, 0.03, −0.44)", "band_gap_with_spin_orbit_eV": 5.16, "least_direct_gap_with_spin_orbit_eV": 5.26}, "structure": {"cell": {"a": 10.272, "b": 9.957, "c": 5.426, "beta": 101.57}, "sites": [["Tl", "4e", 0, 0.1829, 0.25], ["Y", "4e", 0, 0.618, 0.25], ["Si", "8f", 0.2187, 0.0803, 0.7977], ["O", "8f", 0.121, 0.4376, 0.1354], ["O", "8f", 0.154, 0.2263, 0.7495], ["O", "8f", 0.1637, 0.0081, 0.035]], "relaxed_in": "r²SCAN", "starting_structure": "a calculated one from the Alexandria database"}, "ground_state": {"method": "r²SCAN", "program": "dft", "energy_above_hull_meV_per_atom": 48, "band_gap_eV": 4.68, "band_gap_with_spin_orbit_eV": 4.42, "magnetic_order": "none"}, "run_times": {"this_property": ["HSE06 single point with band energies, 2 runs (20 atoms): 16 s (12 k-points, bands at 2 k-points) and 27 s (24 k-points, bands at 8 k-points) on 16 vCPUs (Intel Xeon).", "HSE06+SOC single point with band energies (20 atoms, 12 k-points, bands at 2 k-points): 94 s on 16 vCPUs (Intel Xeon).", "Together these used 37 vCPU-minutes."]}}